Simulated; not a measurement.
{"formula": "RbLiPdCl6", "space_group": "P312", "property": "effective masses", "method": {"name": "r²SCAN+rVV10 without spin–orbit coupling or phonons, as the bare bands' conductivity masses, averaged over each edge's carriers at 300 K", "program": "The DFT code and BoltzTraP2 26.3.1"}, "notes": ["A carrier's mass is the harmonic mean over directions.", "The distance to the next band is the least at one k-point, among the states within 0.1 eV of the edge.", "Coordinates of k are in the reciprocal axes of the conventional cell.", "The remaining notes are on the crystal's structure and ground state.", "In our tests on compounds of Rh, Ir, Pd, Pt or Au with oxygen or a halogen, the gap in r²SCAN+rVV10 was typically 30 to 50% narrower than HSE06's, which may itself be too wide."], "caution": "Some of these results are doubtful; see the notes after them.", "values": {"electron_mass_mₑ": 9.3, "electron_masses_by_direction_mₑ": {"in the ab plane": 9.0, "along c": 10}, "electron_density_of_states_mass_mₑ": 14, "effective_density_of_conduction_states_at_300_K_per_cm3": 1.4e+21, "conduction_bottom_at": "near k = (0.67, −0.33, 0.08)", "distance_to_the_next_conduction_band_eV": 0.01, "hole_mass_mₑ": 7.9, "hole_masses_by_direction_mₑ": {"in the ab plane": 7.6, "along c": 8.7}, "hole_density_of_states_mass_mₑ": 11, "effective_density_of_valence_states_at_300_K_per_cm3": 8.9e+20, "valence_top_at": "near k = (0.67, −0.33, 0.08)", "distance_to_the_next_valence_band_eV": 0.0}, "structure": {"cell": {"a": 6.26, "c": 7.285}, "sites": [["Rb", "1a", 0, 0, 0], ["Li", "1d", "1/3", "2/3", 0.5], ["Pd", "1f", "2/3", "1/3", 0.5], ["Cl", "6l", 0.3731, 0.0215, 0.6851]], "relaxed_in": "r²SCAN+rVV10", "starting_structure": "a calculated one from the Alexandria database"}, "ground_state": {"method": "r²SCAN+rVV10", "program": "dft", "energy_above_hull_meV_per_atom": 77, "magnetic_order": "none"}, "notes_on_the_results": {"on_the_method": {"known_error": "We have no test on bands as narrow as its electrons' and holes', whose masses depend strongly on the functional, and whose real carriers often hop as small polarons."}}, "run_times": {"this_property": ["r²SCAN+rVV10 single point with band energies, 2 runs (9 atoms, 4×4×4 k-mesh): 14 s (bands at 1 k-point) and 23 s (bands at 40 k-points) on 4 vCPUs (Intel Xeon).", "r²SCAN+rVV10 single point with band energies, 3 runs (9 atoms, 4×4×4 k-mesh): from 6 s (bands at 183 k-points) to 42 s (bands at 320 k-points) on 16 vCPUs, summing to 79 s.", "BoltzTraP2, band interpolation and Boltzmann transport (9 atoms, 7 bands, 191 irreducible k-points): 3 s on 4 vCPUs (AMD EPYC).", "Together these used 24 vCPU-minutes."]}}